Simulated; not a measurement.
{"material": "amorphous Ta₇₀Al₁₃Si₉Sc₈ oxide", "family": "amorphous high-κ oxides", "design": {"base": "Ta", "second": "Si", "second_percent": 9, "third": "Al", "third_percent": 13, "fourth": "Sc", "fourth_percent": 8, "nitrogen": 0}, "nominal_atomic_percent": {"Al": 4.01, "O": 69.18, "Sc": 2.47, "Si": 2.77, "Ta": 21.57}, "method": "One cell of this glass, which learned potentials quenched from the melt and DFT then relaxed. One cell's values scatter about the glass's. Springs kept the hot anions from pairing. So fast a quench leaves more disorder than a real glass has, and the composition may really crystallise or unmix. VASP then calculated the cells in r²SCAN+rVV10 at one k-point, without spin. A cell counts as relaxed if no force is over 0.15 eV/Å. A learned potential proposes how the ions follow a strain or a field, and directions in which it slides are pinned. That can leave one cell's modulus a fifth too high. The moduli are Voigt's averages, an upper bound. Neighbours are counted within 1.32 times the cation's usual distance to its three nearest anions, and their means are over the cations. The mean bond length averages each kind of bond's median. The formation energy is from the elements' crystals and molecules, whose runs had their own cutoff and k-meshes, with no correction. The electrons' responses are plain r²SCAN's. The spectrum is of independent electrons on a finer mesh, with the empty bands raised by HSE06's shift. Tauc's line is fitted where α is 30,000 to 200,000 per cm, and no gap is given where it ends well below the cells' lowest transitions. The index is at 633 nm, from ε∞ in a finite field, with that spectrum's dispersion.", "check_against_measurements": {"summary": "Against measurements on dense films and bulk glasses of oxides and oxynitrides, this method's mean error, and its root-mean-square error in a change, were: density 1% low and 5% (45 cases); Young's modulus 18% low and 21% (29 cases); index 1% high and 3% (34 cases); dielectric constant κ 3% low and 37% (76 cases); Tauc gap 13% low and 23% (31 cases, and 1 with no value). Over amorphous materials of all sorts, they were 1% high and 2% for 50 bond lengths, and 1% high and 13% for 53 coordination numbers. No formation energy or thermal conductivity was compared.", "properties": {"density": {"bar": "met", "least_change_taken_as_resolved": "12%"}, "Young's modulus": {"bar": "missed, with an error in a change of 21% (23% among films), against a bar of 11% and 64% for predicting no change", "least_change_taken_as_resolved": "26%"}, "refractive index": {"bar": "missed, with an error in a change of 4.1% among films, against a bar of 3.5% and 19% for predicting no change", "least_change_taken_as_resolved": "7%"}, "dielectric constant κ": {"bar": "missed, with an error in a change of 37% (45% among films), against a bar of 15% and 90% for predicting no change", "least_change_taken_as_resolved": "57%"}, "Tauc gap": {"bar": "missed, with an error in a change of 23%, against a bar of 9% and 39% for predicting no change", "least_change_taken_as_resolved": "26%"}, "mean bond length": {"bar": "missed, with an error in a change of 2.7% among films, against a bar of 2% and 22% for predicting no change", "least_change_taken_as_resolved": "4%"}, "mean coordination number": {"bar": "missed, with an error in a change of 13% (15% among films), against a bar of 10% and 69% for predicting no change", "least_change_taken_as_resolved": "17%"}}}, "atoms_in_the_cell": {"Al": 4, "O": 67, "Sc": 3, "Si": 2, "Ta": 21}, "density_g_per_cm3": 6.583, "youngs_modulus_gpa": 100.859, "mean_coordination": 5.367, "mean_bond_length_angstrom": 1.942, "formation_energy_ev_per_atom": -3.117, "static_dielectric_constant": 16.55, "refractive_index": 2.014, "tauc_gap_ev": 4.765, "bulk_modulus_gpa": 72.631, "shear_modulus_gpa": 39.753, "electronic_dielectric_constant": 3.908, "hse06_gap_between_levels_at_gamma_ev": 4.482, "failures": [], "structure_from_the_learned_potential": {"cubic_cell_side_angstrom": 10.982, "positions_angstrom": {"Al": [[4.566, 2.374, 1.807], [8.533, 5.818, 0.36], [1.327, 0.02, 3.8], [1.867, 8.108, 4.016]], "O": [[4.88, 10.923, 6.43], [4.341, 9.713, 9.018], [3.632, 2.283, 3.427], [3.712, 8.281, 3.795], [5.694, 8.13, 2.338], [0.768, 2.482, 7.827], [7.354, 4.11, 6.199], [9.913, 0.456, 7.165], [3.9, 0.785, 1.124], [8.925, 2.93, 8.077], [9.58, 7.588, 8.575], [9.068, 10.818, 4.613], [3.114, 5.277, 4.034], [9.484, 0.127, 0.889], [1.287, 3.067, 4.056], [4.855, 7.201, 5.965], [5.786, 2.116, 5.195], [4.416, 9.414, 0.681], [4.993, 7.094, 10.175], [5.737, 5.646, 3.745], [7.405, 0.518, 7.883], [10.205, 5.787, 4.017], [6.436, 3.402, 9.136], [1.009, 4.931, 2.144], [2.159, 9.481, 2.208], [7.957, 4.022, 3.814], [8.184, 9.395, 2.203], [1.986, 4.4, 9.619], [7.637, 1.224, 2.663], [4.633, 4.525, 5.961], [10.492, 8.578, 0.275], [0.547, 9.446, 7.49], [6.744, 6.143, 8.023], [5.798, 3.225, 2.933], [5.472, 10.879, 3.342], [10.597, 1.649, 10.002], [1.783, 4.446, 6.358], [6.893, 9.658, 10.709], [6.754, 9.134, 4.637], [3.574, 3.772, 1.377], [9.873, 6.138, 1.365], [8.707, 5.131, 9.743], [0.792, 7.451, 2.641], [9.394, 8.66, 6.07], [10.157, 3.424, 5.61], [2.758, 1.386, 9.524], [7.45, 4.684, 1.09], [7.903, 1.505, 10.217], [9.465, 10.124, 9.501], [3.381, 6.337, 7.946], [2.914, 1.985, 6.047], [7.577, 6.673, 5.19], [9.159, 5.585, 7.0], [0.544, 0.767, 2.467], [1.938, 7.126, 5.452], [1.946, 9.955, 10.665], [1.291, 7.597, 9.761], [5.367, 0.916, 9.559], [0.673, 0.824, 5.273], [2.692, 7.041, 0.767], [9.498, 2.932, 1.744], [6.56, 8.82, 7.705], [3.076, 10.828, 4.014], [7.766, 7.437, 0.302], [6.026, 2.418, 0.676], [1.213, 2.602, 0.577], [0.77, 9.452, 4.502]], "Sc": [[5.167, 7.32, 8.05], [2.771, 6.189, 9.882], [8.175, 7.471, 7.036]], "Si": [[6.405, 2.084, 10.114], [10.892, 6.03, 2.558]], "Ta": [[0.962, 2.677, 5.891], [10.442, 10.128, 5.887], [7.779, 4.516, 8.283], [3.599, 10.893, 10.419], [10.852, 8.727, 9.046], [8.774, 9.52, 0.336], [7.531, 3.135, 2.108], [1.446, 8.359, 0.808], [6.003, 3.995, 4.823], [10.649, 1.65, 1.114], [7.576, 10.53, 3.548], [4.154, 1.194, 4.994], [9.105, 1.201, 8.681], [5.959, 8.127, 0.422], [2.475, 4.01, 2.891], [3.041, 5.749, 6.055], [4.155, 9.709, 2.63], [5.939, 7.375, 4.441], [1.393, 2.658, 9.608], [9.06, 4.868, 5.244], [5.814, 10.546, 7.967]]}}, "structure_relaxed_by_dft": {"cubic_cell_side_angstrom": 10.926, "positions_angstrom": {"Al": [[4.532, 2.397, 1.777], [8.483, 5.828, 0.352], [1.344, 10.853, 3.706], [1.844, 7.93, 4.112]], "O": [[4.849, 10.855, 6.38], [4.356, 9.605, 8.952], [3.597, 2.293, 3.398], [3.622, 8.197, 3.774], [5.632, 8.079, 2.342], [0.695, 2.399, 7.789], [7.3, 4.101, 6.174], [9.864, 0.416, 7.105], [3.863, 0.846, 1.047], [8.882, 2.933, 8.011], [9.559, 7.584, 8.548], [9.018, 10.723, 4.604], [2.97, 5.327, 4.036], [9.447, 0.159, 0.89], [1.272, 3.073, 4.041], [4.81, 7.127, 5.955], [5.793, 2.078, 5.169], [4.401, 9.394, 0.677], [4.974, 7.028, 10.148], [5.642, 5.604, 3.715], [7.386, 0.541, 7.832], [10.205, 5.746, 4.017], [6.384, 3.406, 9.074], [0.965, 4.891, 2.047], [2.137, 9.587, 2.143], [7.902, 4.018, 3.78], [8.098, 9.375, 2.166], [1.96, 4.361, 9.583], [7.638, 1.247, 2.642], [4.538, 4.428, 5.899], [10.456, 8.557, 0.304], [0.592, 9.382, 7.439], [6.705, 6.133, 7.988], [5.769, 3.195, 2.916], [5.432, 10.853, 3.284], [10.524, 1.703, 9.987], [1.73, 4.367, 6.381], [6.85, 9.637, 10.612], [6.67, 9.095, 4.61], [3.59, 3.843, 1.37], [9.784, 6.178, 1.392], [8.699, 5.11, 9.708], [0.84, 7.402, 2.651], [9.424, 8.516, 5.976], [10.065, 3.347, 5.56], [2.742, 1.347, 9.38], [7.358, 4.73, 1.075], [7.873, 1.507, 10.158], [9.478, 10.105, 9.452], [3.395, 6.238, 7.981], [2.885, 1.965, 6.033], [7.543, 6.618, 5.137], [9.122, 5.55, 6.977], [0.483, 0.806, 2.52], [1.886, 7.075, 5.607], [1.928, 9.885, 10.528], [1.3, 7.494, 9.78], [5.339, 0.906, 9.491], [0.695, 0.754, 5.207], [2.759, 7.056, 0.83], [9.448, 3.035, 1.701], [6.572, 8.775, 7.624], [3.079, 10.75, 4.025], [7.743, 7.448, 0.268], [5.994, 2.424, 0.656], [1.287, 2.511, 0.595], [0.791, 9.332, 4.454]], "Sc": [[5.13, 7.323, 8.027], [2.814, 6.097, 9.934], [8.163, 7.446, 7.002]], "Si": [[6.375, 2.083, 10.034], [10.839, 6.009, 2.541]], "Ta": [[0.929, 2.602, 5.86], [10.423, 10.035, 5.835], [7.756, 4.52, 8.239], [3.595, 10.845, 10.324], [10.867, 8.692, 9.021], [8.724, 9.502, 0.303], [7.486, 3.151, 2.05], [1.46, 8.335, 0.817], [5.967, 3.963, 4.786], [10.582, 1.689, 1.143], [7.518, 10.505, 3.532], [4.134, 1.192, 4.971], [9.092, 1.21, 8.614], [5.92, 8.094, 0.427], [2.439, 4.025, 2.868], [3.002, 5.666, 6.124], [4.106, 9.638, 2.635], [5.896, 7.321, 4.428], [1.377, 2.618, 9.556], [9.016, 4.835, 5.21], [5.809, 10.489, 7.907]]}}, "run_times": ["melt and quench on the learned potential PET-MAD-S 1.6 (with VASP's single points, to correct its pressure), 6 runs (97 to 101 atoms): 10,707 to 11,776 s each on 4 vCPUs (AMD EPYC).", "r²SCAN+rVV10 relaxation in VASP, 6 runs (97 to 101 atoms): 541 to 1,659 s each on 16 vCPUs (AMD EPYC, Intel Xeon).", "r²SCAN response to a field in VASP, 4 runs (97 to 101 atoms): 1,558 to 2,792 s each on 16 vCPUs (AMD EPYC, Intel Xeon).", "r²SCAN+rVV10 force constants in VASP, 4 runs (97 to 101 atoms): 361 to 1,055 s each on 16 vCPUs (AMD EPYC, Intel Xeon).", "r²SCAN+rVV10 elastic constants in VASP, 5 runs (97 to 101 atoms): 578 to 1,410 s each on 16 vCPUs (AMD EPYC, Intel Xeon).", "HSE06 levels in VASP, 4 runs (97 to 101 atoms): 194 to 1,828 s each on 16 vCPUs (AMD EPYC, Intel Xeon).", "r²SCAN optical spectrum in VASP, 4 runs (97 to 101 atoms): 684 to 1,187 s each on 16 vCPUs (AMD EPYC, Intel Xeon).", "r²SCAN response to a field in VASP (again, by damped steps, as the Born charges had missed their sum rule) (101 atoms): 3,321 s on 16 vCPUs (Intel Xeon).", "r²SCAN+rVV10 elastic constants in VASP, with no result: 1,041 s on 16 vCPUs (Intel Xeon)."]}